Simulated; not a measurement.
{"formula": "Cd4SeS3", "space_group": "Pmn2_1", "property": "spontaneous polarisation and its reversal", "method": {"name": "r²SCAN+rVV10, by the Berry phase along a path from a relaxed non-polar structure, at 0 K", "program": "The DFT code, with our own scripts for that structure, the path, the branch and the barrier", "known_error": "In our tests on 22 ferroelectric phases, the polarisation at 0 K was typically 28% from the one measured at finite temperature and usually too high, by half or more in all five with barriers under 5 meV per atom. At worst it was 6.6 times the measured one in SrBi₂Ta₂O₉ and 3.5 times in Sn₂P₂S₆, or 1.9 and 2.3 times other published values, which we took up only after seeing those misses. No measurement tests the barrier or the field."}, "notes": ["The polarisation is the change from the reference, a non-polar structure halfway to the reversed crystal, on the one branch that the Berry phase follows over 7 points of a path from there to the crystal, which are interpolated and not relaxed. It is the charge that this route carries, and one that moves other atoms, or turns whole molecules, can give another size or the opposite sign.", "The reference was relaxed with its symmetry held, and is given with its own axes, origin and order of sites.", "The shifts of the crystal's sites run from the reference to the crystal, and are measured from the mean of the S atoms.", "The reference is the top of the path. Another route could be easier.", "The ideal field comes from the path's steepest slope of the energy against the polarisation, with the whole crystal turning over at once. Real crystals switch at far lower fields, by moving the walls between domains, if they don't break down first.", "Of six far references that were found, DFT was given only the two that a learned potential, PET-OMat, chose after relaxing each itself. No value here is the potential's.", "Beside a near reference, a far one is taken for the top of the polar well only where a firm path with a low barrier leads to it.", "The remaining notes are on the crystal's structure and ground state.", "The gap in r²SCAN+rVV10 is typically 20 to 30% too narrow, by our tests."], "caution": "Some of these results are doubtful; see the notes after them.", "values": {"spontaneous_polarisation_μC_per_cm2": 51.9, "switching_barrier_upper_bound_meV_per_atom": 75.6, "polar_well_depth_upper_bound_meV_per_atom": 75.6, "ideal_switching_field_upper_bound_MV_per_cm": 21.6, "its_components_along_the_axes_μC_per_cm2": {"c": -51.9}, "quanta_between_branches_μC_per_cm2": {"c": 26.4}, "shifts_along_the_polarisation_Å": {"Cd1": 0.75, "Cd2": 0.86, "Cd3": 0.87, "Se": -0.01, "S1": 0.0, "S2": 0.0}, "reference_band_gap_eV": 1.21, "reference_energy_above_the_crystal_meV_per_atom": 75.6, "reference_structure": {"space_group": "Pmmn", "origin_choice": 2, "cell": {"a": 5.772, "b": 8.875, "c": 7.694}, "sites": [["Cd", "2a", 0.25, 0.25, 0.1805], ["Cd", "2b", 0.25, 0.75, 0.1627], ["Cd", "4e", 0.25, 0.5059, 0.6617], ["Se", "2a", 0.25, 0.25, 0.8365], ["S", "2b", 0.25, 0.75, 0.83], ["S", "4e", 0.25, 0.5019, 0.3336]]}}, "structure": {"cell": {"a": 8.371, "b": 7.25, "c": 6.812}, "sites": [["Cd", "2a", 0, 0.163, 0], ["Cd", "2a", 0, 0.8217, 0.4838], ["Cd", "4b", 0.2439, 0.6624, 0.9828], ["Se", "2a", 0, 0.1649, 0.6116], ["S", "2a", 0, 0.8295, 0.1113], ["S", "4b", 0.2491, 0.3342, 0.1104]], "relaxed_in": "r²SCAN+rVV10", "starting_structure": "a calculated one from the Alexandria database"}, "ground_state": {"method": "r²SCAN+rVV10", "program": "dft", "energy_above_hull_meV_per_atom": 2, "magnetic_order": "none"}, "notes_on_the_results": {"notes": ["The path has a gap at every point that was calculated.", "The search went on to far references, which take a large shear, or a shift of over 1.2 Å for some atom or 0.56 Å as a root mean square. Their paths' values are printed only for comparison, since a real crystal may well not switch by so long a route.", "A far one, in space group I4/mmm, lies 50.0 meV per atom above the crystal. Its unrelaxed path's barrier is 143 meV per atom, and it carries 51.9 μC/cm².", "A far one, in space group Pmna, lies 249 meV per atom above the crystal. It gives no polarisation, since it has no gap, or one under 0.15 eV, in r²SCAN+rVV10 (whose gaps are usually too narrow)."]}, "run_times": {"this_property": ["r²SCAN+rVV10 relaxation, 7 runs (16 atoms): from 9 s (24 k-points, 2 steps) to 21 s (24 k-points, 13 steps) on 16 vCPUs (AMD EPYC), summing to 1.7 min.", "r²SCAN+rVV10 single point, 2 runs (16 atoms): 12 s (120 k-points) and 23 s (240 k-points) on 16 vCPUs (AMD EPYC).", "r²SCAN+rVV10 single point (8 atoms, 245 k-points): 11 s on 4 vCPUs (AMD EPYC).", "r²SCAN+rVV10 single point with band energies (16 atoms, 24 k-points, bands at 55 k-points): 19 s on 16 vCPUs (AMD EPYC).", "r²SCAN+rVV10 single point with band energies, 3 runs: from 7 s (8 atoms, 147 k-points, bands at 10 k-points) to 25 s (16 atoms, 24 k-points, bands at 15 k-points) on 4 vCPUs (AMD EPYC), summing to 45 s.", "r²SCAN+rVV10 single point with Berry-phase polarisation, 18 runs (16 atoms): from 74 s (75 k-points) to 3.3 min (80 k-points) on 4 vCPUs (AMD EPYC), summing to 45 min.", "The learned potential PET-OMat, screening of polarisation-switching paths (16 atoms, 6 paths): 29 s on 4 vCPUs (Intel Xeon).", "Together these used 3.8 vCPU-hours."]}}